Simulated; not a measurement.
{"formula": "MoGe2", "space_group": "Pnma", "property": "shifts of the vibrations at Γ with pressure", "method": {"name": "harmonic modes at Γ, from force constants by perturbation theory in r²SCAN, in cells with 2% less and more volume, with the shape and atoms relaxed", "program": "The DFT code, with our own scripts for the modes and their slopes", "known_error": "In our only test on a metal, Sb, the slope was nearly twice the measured one, while in 14 insulators without moments, half of 62 measured slopes, all under 10 cm⁻¹ per GPa, were met within 0.4."}, "notes": ["A Grüneisen parameter is −d ln ν/d ln V, and a slope is that times the frequency over the bulk modulus, both at zero pressure and 0 K.", "In our tests, two codes' Grüneisen parameters differed by up to 0.15 for lines above 170 cm⁻¹, and mostly by up to 0.4 for those from 90 to 150, and none under 90 was compared. For a line near 90 cm⁻¹ that pressure softens fast, they were −5.9 and −4.4.", "The k-points can move a metal's low modes far: in our tests a denser mesh raised one by half in one metal, and made a large imaginary one real in another."], "caution": "Some of these results are doubtful; see the notes after them.", "structure": {"cell": {"a": 6.349, "b": 3.462, "c": 8.575}, "sites": [["Mo", "4c", 0.2498, 0.25, 0.1711], ["Ge", "4c", 0.0632, 0.25, 0.8685], ["Ge", "4c", 0.1352, 0.25, 0.4597]], "relaxed_in": "r²SCAN", "starting_structure": "a measured one from the Crystallography Open Database"}, "values": {"highest_mode_slope_cm-1_per_GPa": 3.0, "highest_mode_gruneisen_parameter": 1.71, "least_gruneisen_parameter_of_modes_from_50_cm-1": 0.9, "modes": [{"frequency_cm-1": 115, "symmetry": "B1u", "allowed_in": "infrared", "gruneisen_parameter": 0.9, "slope_cm-1_per_GPa": 0.6, "kinetic_energy_and_motion": "Ge 82%, Mo 18%"}, {"frequency_cm-1": 117, "symmetry": "Au", "allowed_in": "neither Raman nor infrared", "gruneisen_parameter": 1.5, "slope_cm-1_per_GPa": 1.0, "kinetic_energy_and_motion": "Ge 83%, Mo 17%"}, {"frequency_cm-1": 138, "symmetry": "B3u", "allowed_in": "infrared", "gruneisen_parameter": 1.7, "slope_cm-1_per_GPa": 1.4, "kinetic_energy_and_motion": "Ge 96%"}, {"frequency_cm-1": 141, "symmetry": "B1g", "allowed_in": "Raman", "gruneisen_parameter": 1.5, "slope_cm-1_per_GPa": 1.2, "kinetic_energy_and_motion": "Ge 60%, Mo 40%; stretches Ge–Ge"}, {"frequency_cm-1": 143, "symmetry": "Ag", "allowed_in": "Raman", "gruneisen_parameter": 1.3, "slope_cm-1_per_GPa": 1.1, "kinetic_energy_and_motion": "Ge 61%, Mo 39%"}, {"frequency_cm-1": 150, "symmetry": "Ag", "allowed_in": "Raman", "gruneisen_parameter": 1.1, "slope_cm-1_per_GPa": 1.0, "kinetic_energy_and_motion": "Ge 65%, Mo 35%"}, {"frequency_cm-1": 161, "symmetry": "B1u", "allowed_in": "infrared", "gruneisen_parameter": 1.6, "slope_cm-1_per_GPa": 1.5, "kinetic_energy_and_motion": "Ge 92%"}, {"frequency_cm-1": 162, "symmetry": "B2g", "allowed_in": "Raman", "gruneisen_parameter": 1.8, "slope_cm-1_per_GPa": 1.6, "kinetic_energy_and_motion": "Ge 85%, Mo 15%"}, {"frequency_cm-1": 167, "symmetry": "B3g", "allowed_in": "Raman", "gruneisen_parameter": 2.0, "slope_cm-1_per_GPa": 2.0, "kinetic_energy_and_motion": "Ge 62%, Mo 38%"}, {"frequency_cm-1": 169, "symmetry": "Ag", "allowed_in": "Raman", "gruneisen_parameter": 1.9, "slope_cm-1_per_GPa": 1.9, "kinetic_energy_and_motion": "Ge 98%"}, {"frequency_cm-1": 175, "symmetry": "Au", "allowed_in": "neither Raman nor infrared", "gruneisen_parameter": 2.09, "slope_cm-1_per_GPa": 2.1, "kinetic_energy_and_motion": "Ge 94%"}, {"frequency_cm-1": 183, "symmetry": "B2u", "allowed_in": "infrared", "gruneisen_parameter": 1.7, "slope_cm-1_per_GPa": 1.8, "kinetic_energy_and_motion": "Ge 98%; stretches Ge–Ge and Mo–Ge"}, {"frequency_cm-1": 189, "symmetry": "B2g", "allowed_in": "Raman", "gruneisen_parameter": 1.71, "slope_cm-1_per_GPa": 1.9, "kinetic_energy_and_motion": "Ge 99%"}, {"frequency_cm-1": 189, "symmetry": "B3g", "allowed_in": "Raman", "gruneisen_parameter": 1.88, "slope_cm-1_per_GPa": 2.1, "kinetic_energy_and_motion": "Ge 60%, Mo 40%"}, {"frequency_cm-1": 193, "symmetry": "B3u", "allowed_in": "infrared", "gruneisen_parameter": 1.51, "slope_cm-1_per_GPa": 1.7, "kinetic_energy_and_motion": "Ge 66%, Mo 34%"}, {"frequency_cm-1": 200, "symmetry": "B1g", "allowed_in": "Raman", "gruneisen_parameter": 1.64, "slope_cm-1_per_GPa": 1.9, "kinetic_energy_and_motion": "Ge 73%, Mo 27%"}, {"frequency_cm-1": 216, "symmetry": "B1u", "allowed_in": "infrared", "gruneisen_parameter": 2.04, "slope_cm-1_per_GPa": 2.6, "kinetic_energy_and_motion": "Mo 80%, Ge 20%; stretches Mo–Ge"}, {"frequency_cm-1": 219, "symmetry": "Au", "allowed_in": "neither Raman nor infrared", "gruneisen_parameter": 1.75, "slope_cm-1_per_GPa": 2.2, "kinetic_energy_and_motion": "Mo 77%, Ge 23%; stretches Mo–Ge"}, {"frequency_cm-1": 223, "symmetry": "B3u", "allowed_in": "infrared", "gruneisen_parameter": 1.59, "slope_cm-1_per_GPa": 2.1, "kinetic_energy_and_motion": "Ge 67%, Mo 33%"}, {"frequency_cm-1": 226, "symmetry": "B2g", "allowed_in": "Raman", "gruneisen_parameter": 1.69, "slope_cm-1_per_GPa": 2.2, "kinetic_energy_and_motion": "Ge 83%, Mo 17%"}, {"frequency_cm-1": 230, "symmetry": "B2u", "allowed_in": "infrared", "gruneisen_parameter": 1.81, "slope_cm-1_per_GPa": 2.4, "kinetic_energy_and_motion": "Mo 58%, Ge 42%; stretches Mo–Ge"}, {"frequency_cm-1": 235, "symmetry": "Ag", "allowed_in": "Raman", "gruneisen_parameter": 1.9, "slope_cm-1_per_GPa": 2.6, "kinetic_energy_and_motion": "Mo 66%, Ge 34%; stretches Mo–Ge"}, {"frequency_cm-1": 238, "symmetry": "B3u", "allowed_in": "infrared", "gruneisen_parameter": 2.04, "slope_cm-1_per_GPa": 2.8, "kinetic_energy_and_motion": "Ge 68%, Mo 32%; stretches Mo–Ge"}, {"frequency_cm-1": 243, "symmetry": "B2g", "allowed_in": "Raman", "gruneisen_parameter": 1.57, "slope_cm-1_per_GPa": 2.2, "kinetic_energy_and_motion": "Mo 79%, Ge 21%"}, {"frequency_cm-1": 249, "symmetry": "B1u", "allowed_in": "infrared", "gruneisen_parameter": 1.62, "slope_cm-1_per_GPa": 2.4, "kinetic_energy_and_motion": "Ge 96%; stretches Ge–Ge and Mo–Ge"}, {"frequency_cm-1": 252, "symmetry": "B3g", "allowed_in": "Raman", "gruneisen_parameter": 1.64, "slope_cm-1_per_GPa": 2.4, "kinetic_energy_and_motion": "Ge 78%, Mo 22%; stretches Ge–Ge and Mo–Ge"}, {"frequency_cm-1": 252, "symmetry": "Ag", "allowed_in": "Raman", "gruneisen_parameter": 1.62, "slope_cm-1_per_GPa": 2.4, "kinetic_energy_and_motion": "Ge 82%, Mo 18%; stretches Ge–Ge and Mo–Ge"}, {"frequency_cm-1": 255, "symmetry": "B1g", "allowed_in": "Raman", "gruneisen_parameter": 1.9, "slope_cm-1_per_GPa": 2.8, "kinetic_energy_and_motion": "Ge 67%, Mo 33%; stretches Mo–Ge and Ge–Ge"}, {"frequency_cm-1": 263, "symmetry": "B2g", "allowed_in": "Raman", "gruneisen_parameter": 1.42, "slope_cm-1_per_GPa": 2.2, "kinetic_energy_and_motion": "Ge 65%, Mo 35%; stretches Ge–Ge and Mo–Ge"}, {"frequency_cm-1": 279, "symmetry": "B3u", "allowed_in": "infrared", "gruneisen_parameter": 1.51, "slope_cm-1_per_GPa": 2.5, "kinetic_energy_and_motion": "Mo 57%, Ge 43%; stretches Mo–Ge"}, {"frequency_cm-1": 281, "symmetry": "B2g", "allowed_in": "Raman", "gruneisen_parameter": 1.63, "slope_cm-1_per_GPa": 2.7, "kinetic_energy_and_motion": "Mo 53%, Ge 47%; stretches Mo–Ge"}, {"frequency_cm-1": 289, "symmetry": "Ag", "allowed_in": "Raman", "gruneisen_parameter": 1.75, "slope_cm-1_per_GPa": 3.0, "kinetic_energy_and_motion": "Ge 60%, Mo 40%; stretches Mo–Ge"}, {"frequency_cm-1": 299, "symmetry": "B1u", "allowed_in": "infrared", "gruneisen_parameter": 1.71, "slope_cm-1_per_GPa": 3.0, "kinetic_energy_and_motion": "Mo 50%, Ge 50%; stretches Mo–Ge"}], "bulk_modulus_GPa": 171, "percent_change_of_axes_for_1_percent_of_volume": {"a": 0.36, "b": 0.36, "c": 0.28}}, "ground_state": {"method": "r²SCAN", "program": "dft", "energy_above_hull_meV_per_atom": 0, "magnetic_order": "none"}, "notes_on_the_results": {"notes": ["If it's really a metal, free electrons largely hide the infrared lines.", "A separate calculation of its harmonic spectrum, by frozen waves, found no imaginary mode at its own wavevectors."]}, "run_times": {"this_property": ["r²SCAN relaxation in a fixed cell, 5 runs (12 atoms, 490 k-points): from 59 s (4 steps) to 65 s (3 steps) on 4 vCPUs (Intel Xeon), summing to 5.2 min.", "r²SCAN relaxation in a fixed cell (12 atoms, 490 k-points, 1 step): 41 s on 16 vCPUs (AMD EPYC).", "r²SCAN DFPT Γ-point phonons with their ground state, 3 runs (12 atoms, 490 k-points): 14 to 21 min each on 16 vCPUs (AMD EPYC), summing to 52 min.", "Together these used 14 vCPU-hours."]}}